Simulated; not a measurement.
{"formula": "Ba13Ca2", "space_group": "P-1", "property": "electric field gradients and quadrupole couplings", "method": {"name": "r²SCAN", "program": "dft", "known_error": "In our tests on 74 crystals, none a known magnet or with a U, 83 quadrupole couplings lay typically 10% from the measured ones, but small ones can be far off, and in four salts with nearly degenerate d orbitals Fe's Mössbauer splittings were mostly 1.6 to 3 times too large."}, "notes": ["The gradients are those of the magnetic state, whose order, uneven filling of the orbitals or slight distortion can give a site a gradient or an asymmetry that the structure's symmetry forbids. An NQR line leaves out the hyperfine field of that order, which would split it."], "caution": "Some of these results are doubtful; see the notes after them.", "values": {"sites": null}, "structure": {"cell": {"a": 8.235, "b": 11.15, "c": 11.314, "alpha": 67.25, "beta": 81.92, "gamma": 83.08}, "sites": [["Ba", "1a", 0, 0, 0], ["Ba", "2i", 0.1374, 0.7818, 0.4723], ["Ba", "2i", 0.1992, 0.1998, 0.2017], ["Ba", "2i", 0.2614, 0.5978, 0.9294], ["Ba", "2i", 0.3313, 1.0071, 0.6619], ["Ba", "2i", 0.3724, 0.411, 0.4041], ["Ba", "2i", 0.4743, 0.7959, 0.1328], ["Ca", "2i", 0.0654, 0.3916, 0.7479]], "relaxed_in": "r²SCAN", "starting_structure": "a calculated one from the Alexandria database"}, "ground_state": {"method": "r²SCAN", "program": "dft", "energy_above_hull_meV_per_atom": 0, "magnetic_order": "ferromagnetic", "kind_of_order_is_decided_in_this_method": false}, "notes_on_the_results": {"notes": ["The gradients are for atoms at rest. Vzz is the tensor's principal value of largest size, in 10²¹ V/m², and η its asymmetry. C_Q is the size of eQVzz/h, for ¹³⁷Ba, which has spin 3/2 and Q = +236 mb (Stone, IAEA, INDC(NDS)-0833, 2021). A site's number counts its element's sites in the structure's order. None is given as a value, since a gradient at Ba didn't settle.", "At Ba1, Vzz = −3.96 and η = 0.39, so ¹³⁷Ba has C_Q = 22.6 MHz and its NQR line at 11.6 MHz. A coarser mesh of k-points changes it by 15%.", "At Ba2, Vzz = −2.13 and η = 0.90, so ¹³⁷Ba has C_Q = 12.1 MHz and its NQR line at 6.84 MHz. A coarser mesh of k-points changes it by 18%.", "The gradient at Ba3 didn't settle, since its Vzz of about +1.16 changes by 0.70 on a coarser mesh of k-points.", "At Ba4, Vzz = −1.27 and η = 0.66, so ¹³⁷Ba has C_Q = 7.23 MHz and its NQR line at 3.87 MHz. A coarser mesh of k-points changes it by 22%.", "At Ba5, Vzz = −2.04 and η = 0.65, so ¹³⁷Ba has C_Q = 11.7 MHz and its NQR line at 6.22 MHz. A coarser mesh of k-points changes it by 15%.", "At Ba6, Vzz = +3.47 and η = 0.47, so ¹³⁷Ba has C_Q = 19.8 MHz and its NQR line at 10.2 MHz. A coarser mesh of k-points changes it by 10%.", "At Ba7, Vzz = −2.55 and η = 0.80, so ¹³⁷Ba has C_Q = 14.6 MHz and its NQR line at 8.03 MHz. A coarser mesh of k-points changes it by 20%.", "Vzz at other sites: Ca +0.31 (with η = 0.98, so of unsure sign). Vzz at Ca is unsure, since it changes much with the k-points.", "At another element's site that isn't called unsure, a coarser mesh of k-points may change the gradient by up to a quarter, or by 0.04 × 10²¹ V/m² where it is small.", "The remaining notes are on the crystal's structure and ground state.", "The magnetic order is undecided, since no order with opposed spins was tried. DFT often gives a metal weak moments that the real one lacks, so this one's may not be real."]}, "run_times": {"this_property": ["r²SCAN single point with electric field gradients (15 atoms, 200 k-points, spin-polarised): 55 min on 32 vCPUs (Intel Xeon).", "r²SCAN single point with electric field gradients (15 atoms, 96 k-points, spin-polarised): 56 min on 16 vCPUs (AMD EPYC).", "Together these used 44 vCPU-hours."]}}